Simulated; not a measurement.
{"formula": "Ti3Ir3Al2", "space_group": "R3m", "property": "electric field gradients and quadrupole couplings", "method": {"name": "r²SCAN", "program": "dft", "known_error": "These runs use the DFT code's usual PAW data, as the ground state did."}, "notes": ["The gradients are for atoms at rest. Vzz is the tensor's principal value of largest size. A coupling is the size of eQVzz/h, for the isotope's tabulated quadrupole moment Q (Stone, IAEA, INDC(NDS)-0833, 2021). A site's number counts its element's sites in the structure's order.", "Spin–orbit coupling is left out, which can move the gradients at and beside Ir. In our tests it moved some heavy elements' by next to nothing, and Bi's in Bi₂Se₃ by over half.", "The gradients are those of the magnetic state, whose order, uneven filling of the orbitals or slight distortion can give a site a gradient or an asymmetry that the structure's symmetry forbids. Where it makes a site's atoms differ, the largest is given. An NQR line leaves out the hyperfine field of that order, which would split it.", "The remaining notes are on the crystal's structure and ground state.", "r²SCAN can choose the wrong magnetic order, or give one to a crystal that really has none."], "caution": "The crystal's structure or ground state is in some doubt; see the notes after the results.", "values": {"sites": {"Ti1": {"Vzz_1e21_V_per_m2": 1.8, "asymmetry": 0.0, "isotope": "49Ti", "quadrupole_coupling_size_MHz": 10.8, "highest_NQR_line_MHz": 2.3}, "Ti2": {"Vzz_1e21_V_per_m2": -0.38, "asymmetry": 0.0, "isotope": "49Ti", "quadrupole_coupling_size_MHz": 2.24, "highest_NQR_line_MHz": 0.481}, "Ti3": {"Vzz_1e21_V_per_m2": -1.7, "asymmetry": 0.0, "isotope": "49Ti", "quadrupole_coupling_size_MHz": 10.2, "highest_NQR_line_MHz": 2.18}, "Ir1": {"Vzz_1e21_V_per_m2": -0.56, "asymmetry": 0.0, "Vzz_axis": "along c (along its bonds to Al and Ti)", "isotope": "191Ir", "quadrupole_coupling_size_MHz": 11.0, "highest_NQR_line_MHz": 5.51}, "Ir2": {"Vzz_1e21_V_per_m2": 1.83, "asymmetry": 0.0, "Vzz_axis": "along c (along its bonds to Al and Ti)", "isotope": "191Ir", "quadrupole_coupling_size_MHz": 36.1, "highest_NQR_line_MHz": 18.0}, "Ir3": {"Vzz_1e21_V_per_m2": -0.72, "asymmetry": 0.0, "Vzz_axis": "along c (along its bonds to Al and Ti)", "isotope": "191Ir", "quadrupole_coupling_size_MHz": 14.3, "highest_NQR_line_MHz": 7.15}, "Al1": {"Vzz_1e21_V_per_m2": 0.25, "asymmetry": 0.0, "isotope": "27Al", "quadrupole_coupling_size_MHz": 0.882, "highest_NQR_line_MHz": 0.264}, "Al2": {"Vzz_1e21_V_per_m2": -0.066, "asymmetry": 0.0, "isotope": "27Al", "quadrupole_coupling_size_MHz": 0.234, "highest_NQR_line_MHz": 0.07}}}, "structure": {"cell": {"a": 4.342, "c": 21.417}, "sites": [["Ti", "3a", 0, 0, 0], ["Ti", "3a", 0, 0, 0.1258], ["Ti", "3a", 0, 0, 0.5021], ["Ir", "3a", 0, 0, 0.3756], ["Ir", "3a", 0, 0, 0.6262], ["Ir", "3a", 0, 0, 0.8762], ["Al", "3a", 0, 0, 0.2532], ["Al", "3a", 0, 0, 0.7477]], "relaxed_in": "r²SCAN", "starting_structure": "a calculated one from the Alexandria database"}, "ground_state": {"method": "r²SCAN", "program": "dft", "energy_above_hull_meV_per_atom": 19, "magnetic_order": "antiferromagnetic"}, "notes_on_the_results": {"notes": ["By Löwdin's projections in the DFT code, Ir1's d orbitals hold 8.06 electrons, and dxy + dx²−y² − (dxz + dyz)/2 − dz² is −0.01, with z along the axis of Vzz; Ir2's d orbitals hold 8.09 electrons, and dxy + dx²−y² − (dxz + dyz)/2 − dz² is −0.03, with z along the axis of Vzz; Ir3's d orbitals hold 8.04 electrons, and dxy + dx²−y² − (dxz + dyz)/2 − dz² is 0.00, with z along the axis of Vzz. These counts move charge from anions to cations, so they compare only between sites with like neighbours, and to about 0.03 electron. A positive imbalance makes Vzz more positive, but uneven p orbitals, which aren't counted, often outweigh it.", "The gradient at Ir1, Ir2 and Ir3 is less sure than the known error says.", "The remaining notes are on the crystal's structure and ground state.", "Calculated moments can open a gap as narrow as this crystal's in one that is really a metal, as r²SCAN's do in TaSe₂, though a real gap may also be wider."]}, "run_times": {"this_property": ["r²SCAN single point with electric field gradients (16 atoms, 968 k-points, spin-polarised): 52 s on 16 vCPUs (Intel Xeon).", "r²SCAN single point with electric field gradients on a coarser k-mesh as a check (16 atoms, 432 k-points, spin-polarised): 72 s on 4 vCPUs (Intel Xeon).", "r²SCAN single point (16 atoms, 432 k-points, spin-polarised): 36 s on 16 vCPUs (AMD EPYC).", "Together these used 28 vCPU-minutes."]}}